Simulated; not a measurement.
{"formula": "K3LaF7", "space_group": "Cm", "property": "plasma frequency and Fermi velocity", "method": {"name": "r²SCAN", "program": "The DFT code and BoltzTraP2 26.3.1", "known_error": "In our tests on 28 metals, its plasma frequencies missed the measured ones by 13% in the median and were mostly too high, most of all in the magnets Fe and FeSn, at 1.7 and 2.6 times the measured."}, "notes": ["BoltzTraP2 interpolated the bands from 16380 irreducible k-points. The sums over the Fermi surface are at 300 K, without spin–orbit coupling. The plasma frequency is Drude's, unscreened. All electrons are taken to have one mean free path λ, which isn't calculated. Correlations that make electrons heavier are left out.", "These are the figures of the magnetic order that is given, and can change much with that order.", "The remaining notes are on the crystal's structure and ground state.", "r²SCAN can give a metal moments that are too large, or that the real one lacks, and can choose the wrong order."], "caution": "Some of these results are doubtful; see the notes after them.", "values": {"plasma_frequency_eV": 1.05, "rms_fermi_velocity_1e5_m_per_s": 2.38, "resistivity_times_mean_free_path_1e-16_ohm_m2": 114, "lowest_plasma_frequency_eV": 0.09, "highest_plasma_frequency_eV": 1.82, "resistivity_times_mean_free_path_along_best_axis_1e-16_ohm_m2": 38.3, "resistivity_times_mean_free_path_along_worst_axis_1e-16_ohm_m2": null, "spin_polarisation_of_current_percent": -100}, "structure": {"cell": {"a": 9.296, "b": 8.895, "c": 6.857, "beta": 132.21}, "sites": [["K", "2a", 0, 0, 0], ["K", "4b", 0.0089, 0.2728, 0.5643], ["La", "2a", 0.5617, 0, 0.1194], ["F", "2a", 0.3696, 0, 0.2221], ["F", "2a", 0.6738, 0, 0.902], ["F", "2a", 0.8814, 0, 0.5135], ["F", "4b", 0.1241, 0.2456, 0.295], ["F", "4b", 0.3763, 0.2072, 0.8141]], "relaxed_in": "r²SCAN", "starting_structure": "a calculated one from the Alexandria database"}, "ground_state": {"method": "r²SCAN", "program": "dft", "energy_above_hull_meV_per_atom": 89, "magnetic_order": "ferromagnetic", "kind_of_order_is_decided_in_this_method": false}, "notes_on_the_results": {"notes": ["The plasma frequency is 1.82 eV normal to the ab plane, 0.11 along b and 0.09 along a, with a root mean square of 1.05.", "The resistivity times λ is 38.3 × 10⁻¹⁶ Ω m² normal to the ab plane, 6400 along b and 8000 along a, with a harmonic mean of 114. A product of over 999 isn't given as a value, since it is only rough, and the k-mesh's noise can make it far too low.", "The mean plasma frequency is 0.00 eV for the majority spin and 1.05 eV for the minority spin, which add in squares. In these sums the two spins have 0.00 and 0.14 states per eV and atom. With one relaxation time, the current's spin polarisation is 100%, in favour of the minority spin.", "These figures aren't quite converged: between the two densest k-meshes that were used, the lowest, the middle and the highest plasma frequency differ by 0.01, 0.06 and 0.06 eV, and their root mean square by 3%.", "A plasma frequency under 0.2 eV may be mostly the k-mesh's noise.", "Its free electrons move almost only along one direction. Such a metal often opens a gap by a Peierls distortion, which needs a larger cell or less symmetry than the relaxation allows.", "In this method it has few carriers, whose number rests on a slight overlap of the bands, so these figures are only rough.", "The remaining notes are on the crystal's structure and ground state.", "The magnetic order is undecided, since the lowest states are too close to rank with confidence.", "The crystal's carriers and moments are those of holes in its anions' p bands. A functional without exact exchange spreads such holes too far, and so can a hybrid on the same symmetric structure. A real crystal would probably trap them, on single anions or in bonds between two, and not be a magnetic metal."]}, "run_times": {"this_property": ["r²SCAN single point with band energies, 37 runs (11 atoms, 432 k-points, spin-polarised): from 37 s (bands at 100 k-points) to 4.0 min (bands at 862 k-points) on 16 vCPUs, summing to 58 min.", "BoltzTraP2, band interpolation and Boltzmann transport, 4 runs (11 atoms, 2 bands): from 2 s (100 irreducible k-points) to 16 s (2,001 irreducible k-points) on 4 vCPUs (Intel Xeon), summing to 26 s.", "BoltzTraP2, band interpolation and Boltzmann transport, 2 runs (11 atoms, 2 bands): 2.7 min (5,684 irreducible k-points) and 17 min (16,380 irreducible k-points) on 32 vCPUs.", "Together these used 26 vCPU-hours."]}}